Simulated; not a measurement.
{"formula": "Cs2UBr2F4", "space_group": "Immm", "property": "band gap", "method": {"name": "HSE06, without phonons or spin–orbit coupling", "program": "dft", "known_error": "We have no test on such magnets, and in our tests on four magnetic dioxides of actinides HSE06 missed the measured gap by 0.3 eV on average."}, "notes": ["Spin–orbit coupling, which is left out, splits a partly filled f shell, and may change this gap markedly.", "Coordinates of k are in the reciprocal axes of the conventional cell.", "The remaining notes are on the crystal's structure and ground state.", "The ground state's moments on uranium are the spins alone, without the orbital moments that spin–orbit coupling brings. The real moments on uranium, and their order, may be quite different, or they may vanish.", "An order of f orbitals can distort a crystal far more here than it really does.", "r²SCAN+U can choose the wrong magnetic order, or give one to a crystal that really has none."], "caution": "The crystal's structure or ground state is in some doubt; see the notes after the results.", "values": {"band_gap_eV": 3.73, "gap_type": "direct", "valence_top_at": "Γ", "conduction_bottom_at": "Γ", "least_direct_gap_eV": 3.73, "band_gap_with_spin_orbit_eV": null, "sizes_of_the_largest_moments_within_atomic_spheres_μB": {"U": 1.62}}, "structure": {"cell": {"a": 7.333, "b": 7.434, "c": 9.87}, "sites": [["Cs", "4i", 0, 0, 0.2311], ["U", "2b", 0, 0.5, 0.5], ["Br", "4j", 0.5, 0, 0.2917], ["F", "8n", 0.2883, 0.1968, 0]], "relaxed_in": "r²SCAN+U (U = 1 eV on uranium)", "starting_structure": "a calculated one from the Alexandria database"}, "ground_state": {"method": "r²SCAN+U", "program": "dft", "energy_above_hull_meV_per_atom": 127, "band_gap_eV": 2.37, "band_gap_with_spin_orbit_eV": 2.26, "magnetic_order": "ferromagnetic", "kind_of_order_is_decided_in_this_method": false}, "notes_on_the_results": {"notes": ["Both edges belong to the majority spin.", "The conduction bands are as low at the zone-boundary point k = (0, 0.5, 0.5), to within 0.01 eV.", "HSE06 with spin–orbit coupling isn't set up here for magnets. The change that the coupling makes in r²SCAN+U would leave a gap of 3.62 eV, but what it does to this partly filled shell there needn't hold in HSE06.", "The remaining notes are on the crystal's structure and ground state.", "The crystal's relaxation began in space group I4/mmm with 9 atoms in the primitive cell, and didn't keep that symmetry.", "The magnetic order is undecided, since the lowest states are too close to rank with confidence. The spins lie 7.2 Å or more apart and hardly couple, so they would be paramagnetic at all but the lowest temperatures."]}, "run_times": {"this_property": ["HSE06 single point with band energies, 2 runs (9 atoms, 3×3×3 k-mesh, bands at 6 k-points, spin-polarised): 1.7 to 3.1 min each on 16 vCPUs (Intel Xeon).", "PBEsol+U single point, 2 runs (9 atoms, 2×2×2 k-mesh, spin-polarised): 8 to 9 s each on 4 vCPUs (Intel Xeon).", "PBEsol+U search for the lowest filling of the orbitals (9 atoms, 2×2×2 k-mesh, spin-polarised, light settings): 24 s on 4 vCPUs (Intel Xeon).", "Together these used 80 vCPU-minutes."]}}